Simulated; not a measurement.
{"film": "amorphous In–Ga–Zn oxide (In:Ga:Zn = 4:1:1)", "defect": "an oxygen vacancy", "method": "Plane-wave PAW DFT in VASP 6.6.1, with the potentials In_d, Ga_d_GW, Zn, O and H, at 450 eV, in a periodic amorphous cell of about 72 metal atoms, made self-consistent at the one k-point (¼, ¼, ¼). Each run begins with a rough one in PBEsol, which in a charged cell gives a BRMIX warning, as it starts from neutral atoms. Every run is a single point at a structure that r²SCAN relaxed in our DFT code, in a cell that a learned potential had quenched. A defect's structure is a minimum from a search about one site. It needn't be the lowest there, nor its charge the stable one. The cell has one defect for about 100 O, and a uniform background cancels any charge. Its O are matched to the perfect film's by the least movement, which also names any vacant site, and a distance from the defect is from the nearest of that site and its H. r²SCAN and LAK are meta-GGAs, and HSE06 is a screened hybrid. A shift is a core electron's binding energy, as XPS sees it, less its element's mean in the perfect cell. An initial-state shift has no hole, and is that of the depth of r²SCAN's 1s level, for the metals too. A shift with the hole comes from the cost in total energy of taking an electron from one atom's O 1s, In 3d, Ga 2p or Zn 2p shell and out of the cell, while the valence electrons relax, without spin, and the atoms and the other core electrons are held. That cost less the 1s level's depth is set against its mean over eight O, or two atoms of that metal, drawn at random from the perfect cell, and the difference is added to the initial-state shift. A defect's cell is aligned with the perfect one on the levels of the half of the atoms that lie furthest from the defect. The atoms described are any hydroxyl's O, the nearest metal to any H on metal and, where electrons are trapped, the nearby metal or pair of metals whose spheres gain most s electrons in r²SCAN. Beside an H, those must also match the metals that hold the electrons in our DFT code. If that leaves no O or no metal, the most changed one is added, which is that within 4 Å whose 1s level the defect moves most, up or down. In, Ga and Zn count as bonded to O within 2.65, 2.35 and 2.5 Å, and to H within 2.45, 2.2 and 2.25, and H to O within 1.3.", "film's_making": "The film is modelled by 7 cubic, periodic and stoichiometric cells of 174 atoms, with no surface and no hydrogen of their own. A learned potential cooled each from a melt, at 10 K/ps from 1,900 to 700 K, at no pressure. 1 more of this film's cells was dropped for beginning to crystallise. r²SCAN relaxed the cells to zero pressure, though a cube keeps a shear stress of about 1 GPa, and aged them: it put a vacancy (neutral, and +2) or a proton at each O, or a hydride beside each metal atom, relaxed, undid that and relaxed again, and kept any form that was over 0.04 eV lower with no O–O or metal–metal bond. A wider search can still find lower ones. A sputtered or ALD film isn't made so, and its structure may differ.", "known_errors": "An initial-state shift can have the wrong sign beside a defect: in our first 450 or so defects, r²SCAN's hole added 0.4 to 1.0 eV at a hydroxyl, and took 0.3 to 1.0 eV from a metal with trapped electrons, 0.2 ± 0.1 from a hydride's metal and 0.1 ± 0.2 from an O beside a vacancy. Beside a charged defect that was alone, with no free carriers, the shifts would be roughly 0.2 eV higher for each positive charge and lower for each negative one, which can be 100% of them, and that isn't added. The few drawn atoms leave the zero of the shifts with a hole unsure by about 0.04 eV, or 8% of a shift of 0.5 eV. In five defects' cells, a cutoff of 600 eV or four k-points moved r²SCAN's shifts by at most 0.01 eV, or 2% of their mean size. Between gases, such shifts were within about 5% of those of PySCF with all electrons, though each metal had only two or three gases. No larger cell was tried, and no second code has repeated a film.", "lab_check": "Against hydroxyls' measured O 1s shifts in eight crystalline hydroxides and oxyhydroxides, r²SCAN's were 14% (0.16 eV) off on average, mostly too small, which passes our bar of 25%. LAK's and HSE06's were 12% off. In amorphous InGaZnO₄, ZnGa₂O₄ and ZnAl₂O₄, seven separations of O 1s from a metal's line, less the same in that metal's own oxide, were 92% (0.23 eV) off in r²SCAN, which misses that bar, though the sources themselves scatter by 0.1 to 0.3 eV. The shifts of metal–metal bonds in GaSe and InSe had the right sign and were 33% too small, but are too few for a test. No shift at a vacancy or a hydride was checked.", "series": "XPS shifts: oxygen vacancies in amorphous In–Ga–Zn oxide (In:Ga:Zn = 4:1:1)", "cell": {"name": "cell 5, site 151", "atoms_with_no_defect": "In48 Ga12 Zn12 O102", "side_Å": 13.17, "film's_density_g/cm³": 6.37}, "charge": "+2", "metals_about_the_vacant_site_in_the_perfect_film": "In2Ga", "atoms_within_4_Å_of_the_defect_or_described_below,_by_their_numbers_in_this_cell,_xyz_in_Å": "the vacant site: 0.00 0.00 0.00; O 144: 1.59 -0.34 1.66; In 35: 0.94 1.70 1.60; Ga 58: -2.59 -0.12 -0.27; In 38: 1.21 -2.18 0.81; O 73: 1.99 -1.59 -1.13; O 132: 1.05 1.66 -2.04; O 157: -2.40 -0.03 1.55; O 153: -2.07 -1.55 -1.22; O 97: -2.22 1.51 -1.04; O 133: -0.14 3.12 0.44; In 37: 1.76 -0.21 -2.71; O 87: -0.71 -3.05 1.07; In 28: -0.93 1.73 -2.91; O 166: -0.65 1.76 2.97; O 150: -0.36 -0.30 -3.55; O 162: 2.57 2.54 0.51; Ga 55: -2.41 1.56 2.58; Zn 63: -1.61 -1.75 -3.14; In 42: 1.24 3.55 -1.21", "atoms": [{"line": "O 1s of atom 144", "is": "the most changed O within 4 Å", "neighbours_(and_how_many_O_each_metal_has)": "Ga at 1.85 Å (4 O), In at 2.06 Å (5 O), In at 2.14 Å (5 O)", "from_the_defect_Å": 2.33, "in_the_perfect_film": "Ga at 1.79 Å (4 O), In at 2.05 Å (5 O), In at 2.22 Å (6 O)", "moved_from_there_Å": 0.4, "initial-state_shift_in_r²SCAN_eV": 0.6, "of_which_the_change_from_the_perfect_film_eV": 0.69, "shift_with_the_hole_eV": {"r²SCAN": 0.77, "LAK": 0.79, "HSE06": 0.79}}, {"line": "Ga 2p of atom 58", "is": "the most changed metal within 4 Å", "neighbours": "O at 1.80, 1.83, 1.84 and 1.96 Å; nearest metal In at 3.06 Å", "from_the_defect_Å": 2.61, "in_the_perfect_film": "O at 1.82, 1.84, 1.84 and 1.87 Å; nearest metal Ga at 3.26 Å", "moved_from_there_Å": 0.77, "initial-state_shift_in_r²SCAN_eV": 0.31, "of_which_the_change_from_the_perfect_film_eV": 0.52, "shift_with_the_hole_eV": {"r²SCAN": 0.36, "LAK": 0.35, "HSE06": 0.37}}], "other_atoms_within_4_Å": {"columns": "the atom (and its neighbours), its distance from the defect in Å, its initial-state shift in r²SCAN, and the change in that from the perfect film, in eV", "rows": ["In 35 (5 O, was 6 O) 2.52 0.30 0.45", "In 38 (5 O) 2.63 0.26 0.22", "O 73 (In4) 2.79 0.08 -0.08", "O 132 (In3) 2.83 -0.35 -0.10", "O 157 (InGa2) 2.86 0.51 0.43", "O 153 (InGaZn, was In2GaZn) 2.86 -0.01 -0.09", "O 97 (In2Ga2) 2.88 0.53 0.12", "O 133 (In3Ga) 3.15 0.54 0.29", "In 37 (5 O) 3.24 -0.14 -0.04", "O 87 (In3Zn) 3.31 0.11 -0.04", "In 28 (6 O) 3.51 -0.14 -0.11", "O 166 (InGaZn) 3.51 0.03 0.38", "O 150 (In3Zn) 3.58 0.02 -0.14", "O 162 (In2GaZn) 3.65 0.27 0.10", "Ga 55 (4 O) 3.85 -0.03 0.34", "Zn 63 (4 O) 3.94 -0.29 -0.18", "In 42 (6 O) 3.95 0.23 0.05"]}, "initial-state_shifts_in_r²SCAN_of_the_cell's_101_O": {"mean_change_from_the_perfect_film_of_the_11_within_4_Å_eV": 0.14, "greatest_eV": {"here": 0.94, "at_the_same_sites_in_the_perfect_film": 0.86}, "number_over_+0.8_eV": {"here": 1, "at_the_same_sites_in_the_perfect_film": 1}}, "rough_addition_to_the_shifts_beside_the_defect_if_it_were_alone,_with_no_background_or_free_carriers,_as_a_point_charge_in_the_film's_calculated_static_permittivity_eV": 0.36, "mean_seconds_for_one_hole_on_16_vCPUs,_with_the_last_two_starting_from_r²SCAN's_orbitals": {"the start in PBEsol": 254, "r²SCAN": 430, "LAK": 485, "HSE06": 2856}, "run_times": ["r²SCAN ground state, with core levels and field gradients, in VASP, 2 runs (173 to 174 atoms): 560 to 583 s each on 16 vCPUs (AMD EPYC).", "single points with a core hole in r²SCAN, then LAK, then HSE06, in VASP, 2 runs (173 atoms): 3,983 to 4,071 s each on 16 vCPUs (AMD EPYC, Intel Xeon).", "LAK ground state, with core levels and field gradients, in VASP (173 atoms): 733 s on 16 vCPUs (AMD EPYC).", "HSE06 ground state, with core levels and field gradients, in VASP (173 atoms): 2,850 s on 16 vCPUs (AMD EPYC)."]}